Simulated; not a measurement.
{"formula": "Na2MgGeBr6", "space_group": "R3", "property": "band gap", "method": {"name": "HSE06, without phonons or spin–orbit coupling, but for the values that name the coupling", "program": "dft", "known_error": "In our tests on 31 oxides and halides of Zn, Cd, Ga, In, Ge, Sn or Sb, HSE06's gap was nearly always narrower than the measured one, by 0.55 eV on average."}, "notes": ["Coordinates of k are in the reciprocal axes of the conventional cell."], "values": {"band_gap_eV": 3.94, "gap_type": "indirect", "valence_top_at": "zone-boundary point k = (0, 0.5, 1)", "conduction_bottom_at": "zone-boundary point k = (0.5, 0, 0.5)", "least_direct_gap_eV": 4.13, "least_direct_gap_at": "zone-boundary point k = (0.5, 0, 0.5)", "band_gap_with_spin_orbit_eV": 3.9}, "structure": {"cell": {"a": 7.103, "c": 18.95}, "sites": [["Na", "3a", 0, 0, 0], ["Na", "3a", 0, 0, 0.4944], ["Mg", "3a", 0, 0, 0.6949], ["Ge", "3a", 0, 0, 0.1968], ["Br", "9b", 0.002, 0.3695, 0.4339], ["Br", "9b", 0.0449, 0.695, 0.2709]], "relaxed_in": "r²SCAN+rVV10", "starting_structure": "a calculated one from the Alexandria database"}, "ground_state": {"method": "r²SCAN+rVV10", "program": "dft", "energy_above_hull_meV_per_atom": 44, "band_gap_eV": 3.46, "magnetic_order": "none"}, "notes_on_the_results": {"notes": ["The gap with spin–orbit coupling is HSE06's, less the 0.04 eV that the coupling takes from the gap in r²SCAN on this structure."]}, "run_times": {"this_property": ["HSE06 single point with band energies (10 atoms, 25 k-points, bands at 4 k-points): 22 s on 16 vCPUs (Intel Xeon).", "r²SCAN single point, 2 runs (10 atoms): 11 s (50 k-points) and 25 s (162 k-points) on 4 vCPUs (Intel Xeon).", "r²SCAN single point with band energies, 2 runs (10 atoms, 50 k-points): 16 s (bands at 22 k-points) and 19 s (bands at 42 k-points) on 4 vCPUs (Intel Xeon).", "r²SCAN+SOC single point with band energies (10 atoms, 50 k-points, with a search for the band edges over many further k-points): 39 s on 16 vCPUs (Intel Xeon).", "Together these used 21 vCPU-minutes.", "Of these, the runs added for a study of the band edges with spin–orbit coupling (methods run: r²SCAN, r²SCAN+SOC) used 15 vCPU-minutes.", "A calculation may also rest on runs that weren't added for it."]}}